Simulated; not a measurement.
{"formula": "LaY3O6", "space_group": "C2", "property": "shifts of the vibrations at Γ with pressure", "method": {"name": "harmonic modes at Γ, from force constants by perturbation theory in r²SCAN, in cells with 2% less and more volume, with the shape and atoms relaxed", "program": "The DFT code, with our own scripts for the modes and their slopes", "known_error": "In our tests on 14 insulators without moments, half of 62 measured slopes, all under 10 cm⁻¹ per GPa, were met within 0.4, and nine in ten within 1.1."}, "notes": ["A Grüneisen parameter is −d ln ν/d ln V, and a slope is that times the frequency over the bulk modulus, both at zero pressure and 0 K.", "In our tests, two codes' Grüneisen parameters differed by up to 0.15 for lines above 170 cm⁻¹, and mostly by up to 0.4 for those from 90 to 150, and none under 90 was compared. For a line near 90 cm⁻¹ that pressure softens fast, they were −5.9 and −4.4.", "Polar modes are taken at their transverse frequencies.", "The cell's angles change too, so the axes' changes needn't add up to the volume's.", "The remaining notes are on the crystal's structure and ground state.", "The gap in r²SCAN is typically 20 to 30% too narrow, by our tests."], "structure": {"cell": {"a": 15.293, "b": 10.789, "c": 10.785, "beta": 134.85}, "sites": [["La", "2a", 0, 0, 0], ["La", "2a", 0, 0.4939, 0], ["La", "4c", 0.03, 0.7764, 0.2831], ["Y", "2b", 0, 0.0609, 0.5], ["Y", "2b", 0, 0.5543, 0.5], ["Y", "4c", 0.0344, 0.2758, 0.7812], ["Y", "4c", 0.2415, 0.2789, 0.7386], ["Y", "4c", 0.2485, 0.5261, 0.9667], ["Y", "4c", 0.2487, 0.0262, 0.5339], ["Y", "4c", 0.2497, 0.2742, 0.249], ["O", "4c", 0.1056, 0.4049, 0.7045], ["O", "4c", 0.114, 0.1517, 0.0087], ["O", "4c", 0.1152, 0.1755, 0.4747], ["O", "4c", 0.1156, 0.9096, 0.5266], ["O", "4c", 0.1232, 0.3699, 0.2684], ["O", "4c", 0.1227, 0.6482, 0.2189], ["O", "4c", 0.123, 0.6698, 0.7568], ["O", "4c", 0.1317, 0.8761, 0.993], ["O", "4c", 0.1519, 0.1361, 0.7811], ["O", "4c", 0.1534, 0.6302, 0.5256], ["O", "4c", 0.1565, 0.4112, 0.0219], ["O", "4c", 0.1591, 0.9171, 0.2917]], "relaxed_in": "r²SCAN", "starting_structure": "a guess, made by putting other elements into another crystal's structure, and relaxing or resizing it with learned potentials"}, "values": {"highest_mode_slope_cm-1_per_GPa": 5.5, "highest_mode_gruneisen_parameter": 1.31, "least_gruneisen_parameter_of_modes_from_50_cm-1": -0.6, "modes": [{"frequency_cm-1": 90, "symmetry": "A", "allowed_in": "Raman and infrared", "gruneisen_parameter": -0.6, "slope_cm-1_per_GPa": -0.4, "kinetic_energy_and_motion": "La 76%, Y 17%"}, {"frequency_cm-1": 98, "symmetry": "B", "allowed_in": "Raman and infrared", "gruneisen_parameter": -0.4, "slope_cm-1_per_GPa": -0.3, "kinetic_energy_and_motion": "La 61%, Y 31%"}, {"frequency_cm-1": 103, "symmetry": "B", "allowed_in": "Raman and infrared", "gruneisen_parameter": 0.0, "slope_cm-1_per_GPa": 0.0, "kinetic_energy_and_motion": "La 65%, Y 29%"}, {"frequency_cm-1": 104, "symmetry": "A", "allowed_in": "Raman and infrared", "gruneisen_parameter": -0.5, "slope_cm-1_per_GPa": -0.3, "kinetic_energy_and_motion": "Y 58%, La 35%"}, {"frequency_cm-1": 107, "symmetry": "A", "allowed_in": "Raman and infrared", "gruneisen_parameter": 0.4, "slope_cm-1_per_GPa": 0.3, "kinetic_energy_and_motion": "La 55%, Y 39%"}, {"frequency_cm-1": 112, "symmetry": "B", "allowed_in": "Raman and infrared", "gruneisen_parameter": 0.3, "slope_cm-1_per_GPa": 0.3, "kinetic_energy_and_motion": "La 59%, Y 35%"}, {"frequency_cm-1": 116, "symmetry": "B", "allowed_in": "Raman and infrared", "gruneisen_parameter": 0.1, "slope_cm-1_per_GPa": 0.1, "kinetic_energy_and_motion": "Y 77%, La 15%"}, {"frequency_cm-1": 117, "symmetry": "B", "allowed_in": "Raman and infrared", "gruneisen_parameter": 0.3, "slope_cm-1_per_GPa": 0.2, "kinetic_energy_and_motion": "Y 61%, La 32%"}, {"frequency_cm-1": 118, "symmetry": "B", "allowed_in": "Raman and infrared", "gruneisen_parameter": 0.0, "slope_cm-1_per_GPa": 0.0, "kinetic_energy_and_motion": "Y 57%, La 34%"}, {"frequency_cm-1": 118, "symmetry": "A", "allowed_in": "Raman and infrared", "gruneisen_parameter": 0.3, "slope_cm-1_per_GPa": 0.2, "kinetic_energy_and_motion": "Y 60%, La 31%"}, {"frequency_cm-1": 122, "symmetry": "A", "allowed_in": "Raman and infrared", "gruneisen_parameter": 0.4, "slope_cm-1_per_GPa": 0.3, "kinetic_energy_and_motion": "Y 80%"}, {"frequency_cm-1": 131, "symmetry": "A", "allowed_in": "Raman and infrared", "gruneisen_parameter": 0.1, "slope_cm-1_per_GPa": 0.1, "kinetic_energy_and_motion": "Y 86%"}, {"frequency_cm-1": 136, "symmetry": "B", "allowed_in": "Raman and infrared", "gruneisen_parameter": 0.9, "slope_cm-1_per_GPa": 0.8, "kinetic_energy_and_motion": "La 62%, Y 33%"}, {"frequency_cm-1": 138, "symmetry": "A", "allowed_in": "Raman and infrared", "gruneisen_parameter": 1.0, "slope_cm-1_per_GPa": 1.0, "kinetic_energy_and_motion": "La 54%, Y 38%"}, {"frequency_cm-1": 146, "symmetry": "B", "allowed_in": "Raman and infrared", "gruneisen_parameter": 1.2, "slope_cm-1_per_GPa": 1.2, "kinetic_energy_and_motion": "Y 72%, La 23%"}, {"frequency_cm-1": 147, "symmetry": "A", "allowed_in": "Raman and infrared", "gruneisen_parameter": 1.2, "slope_cm-1_per_GPa": 1.2, "kinetic_energy_and_motion": "Y 86%"}, {"frequency_cm-1": 151, "symmetry": "B", "allowed_in": "Raman and infrared", "gruneisen_parameter": 1.2, "slope_cm-1_per_GPa": 1.3, "kinetic_energy_and_motion": "Y 63%, La 32%"}, {"frequency_cm-1": 151, "symmetry": "A", "allowed_in": "Raman and infrared", "gruneisen_parameter": 1.4, "slope_cm-1_per_GPa": 1.5, "kinetic_energy_and_motion": "Y 67%, La 26%"}, {"frequency_cm-1": 154, "symmetry": "B", "allowed_in": "Raman and infrared", "gruneisen_parameter": 1.5, "slope_cm-1_per_GPa": 1.6, "kinetic_energy_and_motion": "Y 67%, La 27%"}, {"frequency_cm-1": 155, "symmetry": "B", "allowed_in": "Raman and infrared", "gruneisen_parameter": 1.0, "slope_cm-1_per_GPa": 1.2, "kinetic_energy_and_motion": "Y 73%, La 22%"}, {"frequency_cm-1": 157, "symmetry": "B", "allowed_in": "Raman and infrared", "gruneisen_parameter": 1.4, "slope_cm-1_per_GPa": 1.6, "kinetic_energy_and_motion": "Y 75%, La 19%"}, {"frequency_cm-1": 160, "symmetry": "A", "allowed_in": "Raman and infrared", "gruneisen_parameter": 1.4, "slope_cm-1_per_GPa": 1.6, "kinetic_energy_and_motion": "Y 79%, La 17%"}, {"frequency_cm-1": 164, "symmetry": "B", "allowed_in": "Raman and infrared", "gruneisen_parameter": 1.4, "slope_cm-1_per_GPa": 1.6, "kinetic_energy_and_motion": "Y 83%"}, {"frequency_cm-1": 171, "symmetry": "A", "allowed_in": "Raman and infrared", "gruneisen_parameter": 1.53, "slope_cm-1_per_GPa": 1.9, "kinetic_energy_and_motion": "Y 89%"}, {"frequency_cm-1": 173, "symmetry": "B", "allowed_in": "Raman and infrared", "gruneisen_parameter": 1.2, "slope_cm-1_per_GPa": 1.5, "kinetic_energy_and_motion": "Y 82%"}, {"frequency_cm-1": 174, "symmetry": "A", "allowed_in": "Raman and infrared", "gruneisen_parameter": 1.24, "slope_cm-1_per_GPa": 1.6, "kinetic_energy_and_motion": "Y 78%"}, {"frequency_cm-1": 179, "symmetry": "B", "allowed_in": "Raman and infrared", "gruneisen_parameter": 1.58, "slope_cm-1_per_GPa": 2.0, "kinetic_energy_and_motion": "Y 88%"}, {"frequency_cm-1": 186, "symmetry": "B", "allowed_in": "Raman and infrared", "gruneisen_parameter": 1.34, "slope_cm-1_per_GPa": 1.8, "kinetic_energy_and_motion": "Y 83%"}, {"frequency_cm-1": 186, "symmetry": "A", "allowed_in": "Raman and infrared", "gruneisen_parameter": 1.16, "slope_cm-1_per_GPa": 1.6, "kinetic_energy_and_motion": "Y 87%"}, {"frequency_cm-1": 190, "symmetry": "A", "allowed_in": "Raman and infrared", "gruneisen_parameter": 1.17, "slope_cm-1_per_GPa": 1.6, "kinetic_energy_and_motion": "Y 84%"}, {"frequency_cm-1": 200, "symmetry": "A", "allowed_in": "Raman and infrared", "gruneisen_parameter": 1.43, "slope_cm-1_per_GPa": 2.1, "kinetic_energy_and_motion": "Y 47%, La 44%"}, {"frequency_cm-1": 207, "symmetry": "B", "allowed_in": "Raman and infrared", "gruneisen_parameter": 1.7, "slope_cm-1_per_GPa": 2.5, "kinetic_energy_and_motion": "Y 63%, La 19%, O 18%"}, {"frequency_cm-1": 212, "symmetry": "A", "allowed_in": "Raman and infrared", "gruneisen_parameter": 1.62, "slope_cm-1_per_GPa": 2.5, "kinetic_energy_and_motion": "Y 74%"}, {"frequency_cm-1": 213, "symmetry": "B", "allowed_in": "Raman and infrared", "gruneisen_parameter": 1.61, "slope_cm-1_per_GPa": 2.5, "kinetic_energy_and_motion": "Y 75%"}, {"frequency_cm-1": 215, "symmetry": "B", "allowed_in": "Raman and infrared", "gruneisen_parameter": 1.47, "slope_cm-1_per_GPa": 2.3, "kinetic_energy_and_motion": "Y 64%, La 23%"}, {"frequency_cm-1": 218, "symmetry": "B", "allowed_in": "Raman and infrared", "gruneisen_parameter": 1.55, "slope_cm-1_per_GPa": 2.4, "kinetic_energy_and_motion": "Y 70%, O 17%"}, {"frequency_cm-1": 222, "symmetry": "A", "allowed_in": "Raman and infrared", "gruneisen_parameter": 1.73, "slope_cm-1_per_GPa": 2.8, "kinetic_energy_and_motion": "Y 80%"}, {"frequency_cm-1": 223, "symmetry": "B", "allowed_in": "Raman and infrared", "gruneisen_parameter": 1.61, "slope_cm-1_per_GPa": 2.6, "kinetic_energy_and_motion": "Y 75%"}, {"frequency_cm-1": 225, "symmetry": "A", "allowed_in": "Raman and infrared", "gruneisen_parameter": 1.52, "slope_cm-1_per_GPa": 2.5, "kinetic_energy_and_motion": "Y 76%"}, {"frequency_cm-1": 229, "symmetry": "A", "allowed_in": "Raman and infrared", "gruneisen_parameter": 1.56, "slope_cm-1_per_GPa": 2.6, "kinetic_energy_and_motion": "Y 81%"}, {"frequency_cm-1": 229, "symmetry": "B", "allowed_in": "Raman and infrared", "gruneisen_parameter": 1.46, "slope_cm-1_per_GPa": 2.4, "kinetic_energy_and_motion": "Y 77%"}, {"frequency_cm-1": 234, "symmetry": "A", "allowed_in": "Raman and infrared", "gruneisen_parameter": 1.71, "slope_cm-1_per_GPa": 2.9, "kinetic_energy_and_motion": "Y 83%, O 16%"}, {"frequency_cm-1": 265, "symmetry": "B", "allowed_in": "Raman and infrared", "gruneisen_parameter": 1.92, "slope_cm-1_per_GPa": 3.7, "kinetic_energy_and_motion": "O 77%, Y 22%; stretches Y–O"}, {"frequency_cm-1": 267, "symmetry": "A", "allowed_in": "Raman and infrared", "gruneisen_parameter": 1.83, "slope_cm-1_per_GPa": 3.5, "kinetic_energy_and_motion": "O 69%, Y 27%; stretches Y–O"}, {"frequency_cm-1": 269, "symmetry": "B", "allowed_in": "Raman and infrared", "gruneisen_parameter": 2.19, "slope_cm-1_per_GPa": 4.2, "kinetic_energy_and_motion": "O 85%; stretches Y–O"}, {"frequency_cm-1": 273, "symmetry": "B", "allowed_in": "Raman and infrared", "gruneisen_parameter": 1.3, "slope_cm-1_per_GPa": 2.6, "kinetic_energy_and_motion": "Y 59%, O 27%"}, {"frequency_cm-1": 276, "symmetry": "B", "allowed_in": "Raman and infrared", "gruneisen_parameter": 1.22, "slope_cm-1_per_GPa": 2.4, "kinetic_energy_and_motion": "Y 73%, O 15%"}, {"frequency_cm-1": 279, "symmetry": "A", "allowed_in": "Raman and infrared", "gruneisen_parameter": 1.32, "slope_cm-1_per_GPa": 2.7, "kinetic_energy_and_motion": "Y 64%, O 26%"}, {"frequency_cm-1": 285, "symmetry": "A", "allowed_in": "Raman and infrared", "gruneisen_parameter": 2.2, "slope_cm-1_per_GPa": 4.5, "kinetic_energy_and_motion": "O 91%; stretches Y–O"}, {"frequency_cm-1": 285, "symmetry": "B", "allowed_in": "Raman and infrared", "gruneisen_parameter": 1.71, "slope_cm-1_per_GPa": 3.5, "kinetic_energy_and_motion": "O 75%, Y 21%; stretches Y–O"}, {"frequency_cm-1": 289, "symmetry": "B", "allowed_in": "Raman and infrared", "gruneisen_parameter": 1.45, "slope_cm-1_per_GPa": 3.0, "kinetic_energy_and_motion": "O 88%; stretches Y–O"}, {"frequency_cm-1": 293, "symmetry": "B", "allowed_in": "Raman and infrared", "gruneisen_parameter": 2.2, "slope_cm-1_per_GPa": 4.7, "kinetic_energy_and_motion": "O 85%; stretches Y–O"}, {"frequency_cm-1": 294, "symmetry": "A", "allowed_in": "Raman and infrared", "gruneisen_parameter": 1.68, "slope_cm-1_per_GPa": 3.5, "kinetic_energy_and_motion": "O 87%; stretches Y–O"}, {"frequency_cm-1": 295, "symmetry": "B", "allowed_in": "Raman and infrared", "gruneisen_parameter": 1.36, "slope_cm-1_per_GPa": 2.9, "kinetic_energy_and_motion": "O 81%, Y 16%"}, {"frequency_cm-1": 297, "symmetry": "A", "allowed_in": "Raman and infrared", "gruneisen_parameter": 2.14, "slope_cm-1_per_GPa": 4.6, "kinetic_energy_and_motion": "O 85%"}, {"frequency_cm-1": 300, "symmetry": "A", "allowed_in": "Raman and infrared", "gruneisen_parameter": 1.54, "slope_cm-1_per_GPa": 3.3, "kinetic_energy_and_motion": "O 93%; stretches Y–O"}, {"frequency_cm-1": 300, "symmetry": "B", "allowed_in": "Raman and infrared", "gruneisen_parameter": 1.34, "slope_cm-1_per_GPa": 2.9, "kinetic_energy_and_motion": "O 92%"}, {"frequency_cm-1": 301, "symmetry": "A", "allowed_in": "Raman and infrared", "gruneisen_parameter": 1.59, "slope_cm-1_per_GPa": 3.5, "kinetic_energy_and_motion": "O 92%"}, {"frequency_cm-1": 303, "symmetry": "B", "allowed_in": "Raman and infrared", "gruneisen_parameter": 1.43, "slope_cm-1_per_GPa": 3.1, "kinetic_energy_and_motion": "O 92%; stretches Y–O"}, {"frequency_cm-1": 306, "symmetry": "A", "allowed_in": "Raman and infrared", "gruneisen_parameter": 1.4, "slope_cm-1_per_GPa": 3.1, "kinetic_energy_and_motion": "O 94%"}, {"frequency_cm-1": 308, "symmetry": "A", "allowed_in": "Raman and infrared", "gruneisen_parameter": 1.53, "slope_cm-1_per_GPa": 3.4, "kinetic_energy_and_motion": "O 96%; stretches Y–O"}, {"frequency_cm-1": 309, "symmetry": "B", "allowed_in": "Raman and infrared", "gruneisen_parameter": 1.87, "slope_cm-1_per_GPa": 4.2, "kinetic_energy_and_motion": "O 90%"}, {"frequency_cm-1": 315, "symmetry": "B", "allowed_in": "Raman and infrared", "gruneisen_parameter": 1.38, "slope_cm-1_per_GPa": 3.1, "kinetic_energy_and_motion": "O 93%"}, {"frequency_cm-1": 317, "symmetry": "B", "allowed_in": "Raman and infrared", "gruneisen_parameter": 1.85, "slope_cm-1_per_GPa": 4.2, "kinetic_energy_and_motion": "O 92%; stretches Y–O"}, {"frequency_cm-1": 319, "symmetry": "A", "allowed_in": "Raman and infrared", "gruneisen_parameter": 1.55, "slope_cm-1_per_GPa": 3.6, "kinetic_energy_and_motion": "O 93%; stretches Y–O"}, {"frequency_cm-1": 321, "symmetry": "B", "allowed_in": "Raman and infrared", "gruneisen_parameter": 1.68, "slope_cm-1_per_GPa": 3.9, "kinetic_energy_and_motion": "O 94%; stretches Y–O"}, {"frequency_cm-1": 325, "symmetry": "A", "allowed_in": "Raman and infrared", "gruneisen_parameter": 1.5, "slope_cm-1_per_GPa": 3.5, "kinetic_energy_and_motion": "O 95%"}, {"frequency_cm-1": 328, "symmetry": "B", "allowed_in": "Raman and infrared", "gruneisen_parameter": 1.76, "slope_cm-1_per_GPa": 4.2, "kinetic_energy_and_motion": "O 92%; stretches Y–O"}, {"frequency_cm-1": 329, "symmetry": "B", "allowed_in": "Raman and infrared", "gruneisen_parameter": 1.47, "slope_cm-1_per_GPa": 3.5, "kinetic_energy_and_motion": "O 94%; stretches Y–O"}, {"frequency_cm-1": 330, "symmetry": "A", "allowed_in": "Raman and infrared", "gruneisen_parameter": 1.73, "slope_cm-1_per_GPa": 4.1, "kinetic_energy_and_motion": "O 95%; stretches Y–O"}, {"frequency_cm-1": 332, "symmetry": "A", "allowed_in": "Raman and infrared", "gruneisen_parameter": 1.74, "slope_cm-1_per_GPa": 4.2, "kinetic_energy_and_motion": "O 93%; stretches Y–O"}, {"frequency_cm-1": 333, "symmetry": "A", "allowed_in": "Raman and infrared", "gruneisen_parameter": 1.64, "slope_cm-1_per_GPa": 3.9, "kinetic_energy_and_motion": "O 96%; stretches Y–O"}, {"frequency_cm-1": 333, "symmetry": "B", "allowed_in": "Raman and infrared", "gruneisen_parameter": 1.63, "slope_cm-1_per_GPa": 3.9, "kinetic_energy_and_motion": "O 92%; stretches Y–O"}, {"frequency_cm-1": 339, "symmetry": "B", "allowed_in": "Raman and infrared", "gruneisen_parameter": 2.11, "slope_cm-1_per_GPa": 5.2, "kinetic_energy_and_motion": "O 88%; stretches Y–O"}, {"frequency_cm-1": 342, "symmetry": "A", "allowed_in": "Raman and infrared", "gruneisen_parameter": 1.54, "slope_cm-1_per_GPa": 3.8, "kinetic_energy_and_motion": "O 92%"}, {"frequency_cm-1": 346, "symmetry": "B", "allowed_in": "Raman and infrared", "gruneisen_parameter": 1.81, "slope_cm-1_per_GPa": 4.5, "kinetic_energy_and_motion": "O 92%; stretches Y–O"}, {"frequency_cm-1": 347, "symmetry": "A", "allowed_in": "Raman and infrared", "gruneisen_parameter": 1.9, "slope_cm-1_per_GPa": 4.8, "kinetic_energy_and_motion": "O 92%; stretches Y–O"}, {"frequency_cm-1": 355, "symmetry": "A", "allowed_in": "Raman and infrared", "gruneisen_parameter": 1.76, "slope_cm-1_per_GPa": 4.5, "kinetic_energy_and_motion": "O 93%; stretches Y–O"}, {"frequency_cm-1": 358, "symmetry": "B", "allowed_in": "Raman and infrared", "gruneisen_parameter": 1.77, "slope_cm-1_per_GPa": 4.6, "kinetic_energy_and_motion": "O 92%; stretches Y–O"}, {"frequency_cm-1": 358, "symmetry": "A", "allowed_in": "Raman and infrared", "gruneisen_parameter": 1.61, "slope_cm-1_per_GPa": 4.2, "kinetic_energy_and_motion": "O 92%; stretches Y–O"}, {"frequency_cm-1": 360, "symmetry": "A", "allowed_in": "Raman and infrared", "gruneisen_parameter": 1.92, "slope_cm-1_per_GPa": 5.0, "kinetic_energy_and_motion": "O 93%; stretches Y–O"}, {"frequency_cm-1": 366, "symmetry": "A", "allowed_in": "Raman and infrared", "gruneisen_parameter": 1.51, "slope_cm-1_per_GPa": 4.0, "kinetic_energy_and_motion": "O 93%; stretches Y–O"}, {"frequency_cm-1": 366, "symmetry": "B", "allowed_in": "Raman and infrared", "gruneisen_parameter": 1.46, "slope_cm-1_per_GPa": 3.8, "kinetic_energy_and_motion": "O 95%"}, {"frequency_cm-1": 371, "symmetry": "B", "allowed_in": "Raman and infrared", "gruneisen_parameter": 1.63, "slope_cm-1_per_GPa": 4.3, "kinetic_energy_and_motion": "O 96%; stretches Y–O"}, {"frequency_cm-1": 380, "symmetry": "A", "allowed_in": "Raman and infrared", "gruneisen_parameter": 1.14, "slope_cm-1_per_GPa": 3.1, "kinetic_energy_and_motion": "O 94%; stretches Y–O"}, {"frequency_cm-1": 384, "symmetry": "A", "allowed_in": "Raman and infrared", "gruneisen_parameter": 1.18, "slope_cm-1_per_GPa": 3.3, "kinetic_energy_and_motion": "O 94%; stretches Y–O"}, {"frequency_cm-1": 387, "symmetry": "B", "allowed_in": "Raman and infrared", "gruneisen_parameter": 1.01, "slope_cm-1_per_GPa": 2.8, "kinetic_energy_and_motion": "O 97%; stretches Y–O"}, {"frequency_cm-1": 389, "symmetry": "B", "allowed_in": "Raman and infrared", "gruneisen_parameter": 1.32, "slope_cm-1_per_GPa": 3.7, "kinetic_energy_and_motion": "O 96%; stretches Y–O"}, {"frequency_cm-1": 396, "symmetry": "A", "allowed_in": "Raman and infrared", "gruneisen_parameter": 1.55, "slope_cm-1_per_GPa": 4.4, "kinetic_energy_and_motion": "O 97%; stretches Y–O"}, {"frequency_cm-1": 408, "symmetry": "A", "allowed_in": "Raman and infrared", "gruneisen_parameter": 1.51, "slope_cm-1_per_GPa": 4.5, "kinetic_energy_and_motion": "O 97%; stretches Y–O"}, {"frequency_cm-1": 410, "symmetry": "B", "allowed_in": "Raman and infrared", "gruneisen_parameter": 1.41, "slope_cm-1_per_GPa": 4.2, "kinetic_energy_and_motion": "O 97%; stretches Y–O"}, {"frequency_cm-1": 410, "symmetry": "A", "allowed_in": "Raman and infrared", "gruneisen_parameter": 1.51, "slope_cm-1_per_GPa": 4.5, "kinetic_energy_and_motion": "O 97%; stretches Y–O"}, {"frequency_cm-1": 413, "symmetry": "B", "allowed_in": "Raman and infrared", "gruneisen_parameter": 1.57, "slope_cm-1_per_GPa": 4.7, "kinetic_energy_and_motion": "O 97%; stretches Y–O"}, {"frequency_cm-1": 418, "symmetry": "B", "allowed_in": "Raman and infrared", "gruneisen_parameter": 1.54, "slope_cm-1_per_GPa": 4.6, "kinetic_energy_and_motion": "O 96%; stretches Y–O"}, {"frequency_cm-1": 421, "symmetry": "A", "allowed_in": "Raman and infrared", "gruneisen_parameter": 1.77, "slope_cm-1_per_GPa": 5.4, "kinetic_energy_and_motion": "O 98%; stretches Y–O"}, {"frequency_cm-1": 428, "symmetry": "B", "allowed_in": "Raman and infrared", "gruneisen_parameter": 1.51, "slope_cm-1_per_GPa": 4.7, "kinetic_energy_and_motion": "O 98%; stretches Y–O"}, {"frequency_cm-1": 431, "symmetry": "B", "allowed_in": "Raman and infrared", "gruneisen_parameter": 1.61, "slope_cm-1_per_GPa": 5.0, "kinetic_energy_and_motion": "O 98%; stretches Y–O"}, {"frequency_cm-1": 434, "symmetry": "A", "allowed_in": "Raman and infrared", "gruneisen_parameter": 1.67, "slope_cm-1_per_GPa": 5.2, "kinetic_energy_and_motion": "O 99%; stretches Y–O"}, {"frequency_cm-1": 437, "symmetry": "B", "allowed_in": "Raman and infrared", "gruneisen_parameter": 1.72, "slope_cm-1_per_GPa": 5.4, "kinetic_energy_and_motion": "O 99%; stretches Y–O"}, {"frequency_cm-1": 447, "symmetry": "A", "allowed_in": "Raman and infrared", "gruneisen_parameter": 1.58, "slope_cm-1_per_GPa": 5.1, "kinetic_energy_and_motion": "O 98%; stretches Y–O"}, {"frequency_cm-1": 456, "symmetry": "B", "allowed_in": "Raman and infrared", "gruneisen_parameter": 1.55, "slope_cm-1_per_GPa": 5.1, "kinetic_energy_and_motion": "O 98%; stretches Y–O"}, {"frequency_cm-1": 461, "symmetry": "B", "allowed_in": "Raman and infrared", "gruneisen_parameter": 1.59, "slope_cm-1_per_GPa": 5.3, "kinetic_energy_and_motion": "O 99%; stretches Y–O"}, {"frequency_cm-1": 498, "symmetry": "A", "allowed_in": "Raman and infrared", "gruneisen_parameter": 0.84, "slope_cm-1_per_GPa": 3.0, "kinetic_energy_and_motion": "O 94%"}, {"frequency_cm-1": 503, "symmetry": "A", "allowed_in": "Raman and infrared", "gruneisen_parameter": 1.08, "slope_cm-1_per_GPa": 3.9, "kinetic_energy_and_motion": "O 94%; stretches Y–O"}, {"frequency_cm-1": 513, "symmetry": "B", "allowed_in": "Raman and infrared", "gruneisen_parameter": 1.11, "slope_cm-1_per_GPa": 4.1, "kinetic_energy_and_motion": "O 95%; stretches Y–O"}, {"frequency_cm-1": 514, "symmetry": "B", "allowed_in": "Raman and infrared", "gruneisen_parameter": 1.13, "slope_cm-1_per_GPa": 4.2, "kinetic_energy_and_motion": "O 95%; stretches Y–O"}, {"frequency_cm-1": 536, "symmetry": "B", "allowed_in": "Raman and infrared", "gruneisen_parameter": 1.3, "slope_cm-1_per_GPa": 5.0, "kinetic_energy_and_motion": "O 94%; stretches Y–O"}, {"frequency_cm-1": 540, "symmetry": "B", "allowed_in": "Raman and infrared", "gruneisen_parameter": 1.23, "slope_cm-1_per_GPa": 4.8, "kinetic_energy_and_motion": "O 94%; stretches Y–O"}, {"frequency_cm-1": 540, "symmetry": "A", "allowed_in": "Raman and infrared", "gruneisen_parameter": 1.27, "slope_cm-1_per_GPa": 5.0, "kinetic_energy_and_motion": "O 95%; stretches Y–O and La–O"}, {"frequency_cm-1": 541, "symmetry": "A", "allowed_in": "Raman and infrared", "gruneisen_parameter": 1.19, "slope_cm-1_per_GPa": 4.6, "kinetic_energy_and_motion": "O 100%; stretches Y–O"}, {"frequency_cm-1": 550, "symmetry": "A", "allowed_in": "Raman and infrared", "gruneisen_parameter": 1.2, "slope_cm-1_per_GPa": 4.8, "kinetic_energy_and_motion": "O 99%; stretches Y–O"}, {"frequency_cm-1": 552, "symmetry": "A", "allowed_in": "Raman and infrared", "gruneisen_parameter": 1.2, "slope_cm-1_per_GPa": 4.8, "kinetic_energy_and_motion": "O 98%; stretches Y–O"}, {"frequency_cm-1": 563, "symmetry": "A", "allowed_in": "Raman and infrared", "gruneisen_parameter": 1.3, "slope_cm-1_per_GPa": 5.3, "kinetic_energy_and_motion": "O 95%; stretches Y–O"}, {"frequency_cm-1": 569, "symmetry": "B", "allowed_in": "Raman and infrared", "gruneisen_parameter": 1.33, "slope_cm-1_per_GPa": 5.5, "kinetic_energy_and_motion": "O 96%; stretches Y–O"}, {"frequency_cm-1": 572, "symmetry": "B", "allowed_in": "Raman and infrared", "gruneisen_parameter": 1.31, "slope_cm-1_per_GPa": 5.4, "kinetic_energy_and_motion": "O 96%; stretches Y–O"}, {"frequency_cm-1": 574, "symmetry": "A", "allowed_in": "Raman and infrared", "gruneisen_parameter": 1.29, "slope_cm-1_per_GPa": 5.3, "kinetic_energy_and_motion": "O 96%; stretches Y–O"}, {"frequency_cm-1": 577, "symmetry": "A", "allowed_in": "Raman and infrared", "gruneisen_parameter": 1.31, "slope_cm-1_per_GPa": 5.5, "kinetic_energy_and_motion": "O 96%; stretches Y–O"}], "bulk_modulus_GPa": 139, "percent_change_of_axes_for_1_percent_of_volume": {"a": 0.34, "b": 0.32, "c": 0.35}}, "ground_state": {"method": "r²SCAN", "program": "dft", "energy_above_hull_meV_per_atom": 22, "magnetic_order": "none"}, "notes_on_the_results": {"notes": ["A separate calculation of its harmonic spectrum, by frozen waves, found no imaginary mode at its own wavevectors."]}, "run_times": {"this_property": ["r²SCAN relaxation in a fixed cell, 7 runs (40 atoms, 4×4×4 k-mesh): from 46 s (1 step) to 1.7 min (4 steps) on 16 vCPUs (AMD EPYC), summing to 9.3 min.", "r²SCAN DFPT Γ-point phonons with their ground state, 3 runs (40 atoms, 24 k-points): 6.4 to 8.9 min each on 16 vCPUs (Intel Xeon), summing to 22 min.", "Together these used 8.4 vCPU-hours."]}}